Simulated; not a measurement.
{"material": "Al0.67Sc0.33N with Mg on 2.08% of the cation sites and O on 2.08% of the anion sites, stress-free", "series": ["Wurtzites with 1 Mg on cation sites and 1 O on anion sites, in a cell of 48 formula units, stress-free: the host changes", "Al0.67Sc0.33N with 1 X on cation sites and 1 O on anion sites, in a cell of 48 formula units, stress-free: the element X changes", "Al0.67Sc0.33N with n Mg on cation sites and n O on anion sites, in a cell of 48 formula units, stress-free: the number n changes"], "method": "Plane-wave PAW DFT in our DFT code, with static nuclei, in a neutral periodic cell of 48 formula units, Al31Sc16MgN47O. Structures were searched with the learned potential PET-MAD, which also proposed the steps, and relaxed on r²SCAN+rVV10's forces at the k-point (¼, ¼, ¼). Values in r²SCAN, PBEsol and LDA are each relaxed again in that functional, on its own lattice, and HSE06's are single points on the r²SCAN+rVV10 structures. Energies, gaps and charges are taken on four k-points that include Γ, after a search for lower electronic states, which also tries spin in the main method, and in the others if the gap is narrow. A gap is between the last filled and the first empty level there, a defect's included. The smooth cutoff is centred at 570 eV, or 510 eV in HSE06. The cell's size and c/a are free, and it keeps its hexagonal shape. The cations are in one fixed quasi-random arrangement. Coordinations are Hoppe's effective ones, with their weighted bond lengths. The dopants' and vacancies' sites aren't searched again in the reversed state, so it can differ in energy. Uniform reversal is a climbing elastic band on which the columns of atoms along c are held in step. The atoms are otherwise free. A barrier is its top over the starting state. That top wasn't tested for a second unstable direction, so a lower way may lie beside it. The polarisation is half the charge that a reversal moves along c, by Berry phases. Those phases, and the images' and the reversed state's energies, are at (¼, ¼, ¼). The steepest slope is the field along c at which the band's own path would run downhill throughout. Nothing is relaxed in a field, so it only estimates the intrinsic coercive field. Real films switch by nuclei and moving walls, at lower fields. The free path holds no atoms, and its barrier depends on the cell's size. It was searched with PET-MAD, on which its way between the saddles rests. The other methods have only the saddle that is highest in the main one.", "known_errors": ["The checks against measurements give mean differences, for r²SCAN+rVV10 unless another method is named. Our marks were set beforehand. A value's is in brackets, and changes between compositions or stresses have to be within 50% of their size, with 80% going the right way.", "The polarisation, against the remanent one of AlScN, AlBN, AlYN, AlGdN, GaScN and ZnMgO films: 7% off on 15 values (mark 10%); the changes are 37% off; 6 of 6 go the right way. This met our marks.", "The steepest slope of a uniform reversal's energy against its polarisation, in stress-free cells, against alloy films' coercive fields: 4.0 times as large on 9 values (mark 50%). This missed our marks. In clamped AlScN it's 6 times. Films switch by nuclei and moving walls.", "That slope's relative changes, against those of coercive fields: the changes are 39% off; 12 of 14 go the right way. This met our marks.", "Barriers have no measured values. Other dopants weren't checked, nor the effects of vacancies.", "VASP's r²SCAN+rVV10 differs by 1% on 6 barriers (of 228 meV per formula unit on average).", "In undoped crystals, on 24 barriers (of 409 meV per formula unit on average), the differences from the RPA are 3% for r²SCAN+rVV10, 4% for r²SCAN, 8% for PBEsol, 4% for LDA and 2% for HSE06.", "The free path is searched twice, the second time harder, and the lower sound one is kept. ", "Our DFT code warns that the Berry phases' mesh is coarse, but 2×2×4 k-points changed 7 polarisations by 0.2% at most.", "Another quasi-random arrangement of the dopants changed 12 uniform barriers by 4% on average, and 19 meV per formula unit at most."], "starting_state": {"r²SCAN+rVV10": {"a_A": 3.267, "c_A": 4.989, "c_over_a": 1.527, "mean_u": 0.396, "least_and_most_buckling_of_a_column_A": [0.34, 0.62], "volume_per_cation_site_A3": 23.06, "by_element": {"Al": {"coordination": 4.0, "bond_A": 1.906, "bader_charge_e": 2.49}, "Sc": {"coordination": 4.0, "bond_A": 2.072, "bader_charge_e": 1.88}, "Mg": {"coordination": 4.0, "bond_A": 2.044, "bader_charge_e": 1.7}, "N": {"coordination": 3.8, "bond_A": 1.947, "bader_charge_e": -2.29}, "O": {"coordination": 3.6, "bond_A": 1.985, "bader_charge_e": -1.6}}}, "gap_eV": {"r²SCAN+rVV10": 3.76, "HSE06": 4.63}}, "uniform_reversal": {"by the layered hexagonal structure": {"motion": "Each buckled layer flattens, and buckles the other way.", "barrier_meV_per_formula_unit": {"r²SCAN+rVV10": 77.7, "r²SCAN": 86.8, "PBEsol": 50.5, "LDA": 43.9, "HSE06": 76.9}, "polarisation_uC_per_cm2": {"r²SCAN+rVV10": 108.3, "r²SCAN": 109.3, "PBEsol": 106.1, "LDA": 106.0}, "steepest_slope_as_a_field_there_and_back_MV_per_cm": {"r²SCAN+rVV10": [11.8, 11.6], "r²SCAN": [12.9, 12.7], "PBEsol": [8.3, 8.2], "LDA": [7.7, 7.5]}, "reversed_state's_energy_meV_per_formula_unit": {"r²SCAN+rVV10": 4.8, "r²SCAN": 4.8, "PBEsol": 4.6, "LDA": 4.7}, "r²SCAN+rVV10": {"anions'_mean_travel_against_the_cations_A": 1.039, "effective_charge_of_an_anion_over_that_travel_e": -3.0, "images": {"charge_switched_uC_per_cm2": [0.0, 7.7, 17.5, 30.6, 48.7, 73.0, 112.7, 145.5, 168.9, 186.5, 199.2, 208.9, 216.6], "energy_meV_per_formula_unit": [0.0, 5.5, 20.4, 42.4, 65.2, 75.6, 70.4, 77.3, 67.4, 46.0, 25.2, 10.4, 4.8], "largest_force_left_eV_per_A": 0.04}}, "top": {"r²SCAN+rVV10": {"a_A": 3.402, "c_A": 4.403, "c_over_a": 1.294, "mean_u": 0.5331, "least_and_most_buckling_of_a_column_A": [-0.17, -0.09], "volume_per_cation_site_A3": 22.07, "by_element": {"Al": {"coordination": 4.2, "bond_A": 1.946, "bader_charge_e": 2.51}, "Sc": {"coordination": 4.7, "bond_A": 2.103, "bader_charge_e": 1.88}, "Mg": {"coordination": 4.6, "bond_A": 2.09, "bader_charge_e": 1.71}, "N": {"coordination": 4.2, "bond_A": 1.991, "bader_charge_e": -2.29}, "O": {"coordination": 3.8, "bond_A": 1.986, "bader_charge_e": -1.69}}}, "gap_eV": {"r²SCAN+rVV10": 2.19, "HSE06": 3.02}}}}, "lowest_free_path_found": {"search": "PET-MAD relaxed 10 paths, towards 1 reversed state. The one that was kept, by its r²SCAN+rVV10 top, began as the route by the layered hexagonal structure, taken by single columns. It has 16 high summits in PET-MAD, of which r²SCAN+rVV10 refined 1.", "barrier_meV_per_formula_unit": {"r²SCAN+rVV10": 66.7, "HSE06": 62.3}, "r²SCAN+rVV10": {"barrier_eV_per_cell": 3.2, "barrier_over_the_lowest_uniform_one": 0.86, "columns_at_the_top": {"under a fifth of the way": 9, "on their way": 1, "over four fifths of the way": 14}}, "top": {"r²SCAN+rVV10": {"a_A": 3.282, "c_A": 5.009, "c_over_a": 1.526, "mean_u": 0.5174, "least_and_most_buckling_of_a_column_A": [-0.63, 0.62], "volume_per_cation_site_A3": 23.37, "by_element": {"Al": {"coordination": 3.9, "bond_A": 1.898, "bader_charge_e": 2.5}, "Sc": {"coordination": 4.0, "bond_A": 2.083, "bader_charge_e": 1.89}, "Mg": {"coordination": 4.0, "bond_A": 2.034, "bader_charge_e": 1.71}, "N": {"coordination": 3.7, "bond_A": 1.943, "bader_charge_e": -2.29}, "O": {"coordination": 3.7, "bond_A": 1.959, "bader_charge_e": -1.69}}}, "gap_eV": {"r²SCAN+rVV10": 3.29, "HSE06": 4.14}}}, "changes": {"from": "AlN with Sc on 33.3% of the cation sites, stress-free", "the barrier to uniform reversal by the layered hexagonal structure, in meV per formula unit": {"r²SCAN+rVV10": -4.1, "r²SCAN": -4.4, "PBEsol": -2.2, "LDA": -2.1, "HSE06": -3.4, "methods_agree_on_the_sign": "yes"}, "the barrier on the lowest free path found, in meV per formula unit": {"r²SCAN+rVV10": 6.7, "r²SCAN": 5.7, "HSE06": 5.4, "methods_agree_on_the_sign": "yes among these, but there is no value in LDA"}, "the polarisation that reverses by the layered hexagonal structure, in μC/cm²": {"r²SCAN+rVV10": -2.2, "r²SCAN": -2.0, "PBEsol": -2.3, "LDA": -2.6, "methods_agree_on_the_sign": "yes"}}, "r²SCAN+rVV10_structure_at_the_top_by_the_layered_hexagonal_structure": {"cell_A": [[10.207, 0.0, 0.0], [0.0, 11.786, 0.0], [0.0, 0.0, 8.806]], "fractional_positions": {"Al": "0.9971 0.0102 0.9631; 0.1603 0.2498 0.9609; 0.9977 0.1628 0.2156; 0.9972 0.0079 0.4670; 0.1585 0.2464 0.4683; 0.9941 0.1685 0.7143; 0.1553 0.4141 0.7083; 0.1618 0.9262 0.2139; 0.9911 0.4974 0.4593; 0.9953 0.6647 0.7070; 0.1583 0.9218 0.7147; 0.3289 0.1664 0.2134; 0.5009 0.4147 0.2141; 0.5039 0.2483 0.4594; 0.3334 0.4958 0.9602; 0.5069 0.7438 0.9571; 0.5040 0.9168 0.2164; 0.5086 0.7528 0.4721; 0.5092 0.9148 0.7135; 0.8327 0.2484 0.9576; 0.6717 0.1623 0.2258; 0.6693 0.9987 0.4618; 0.8335 0.2455 0.4723; 0.6711 0.1626 0.7062; 0.8339 0.4155 0.7083; 0.6672 0.5013 0.9602; 0.8389 0.9261 0.2275; 0.6693 0.4972 0.4701; 0.8336 0.7541 0.4757; 0.6740 0.6682 0.7055; 0.8365 0.9227 0.7030", "Sc": "0.1655 0.4083 0.2216; 0.9958 0.4962 0.9680; 0.1610 0.7560 0.9688; 0.1597 0.7564 0.4647; 0.3339 0.9962 0.9679; 0.5065 0.2498 0.9792; 0.3370 0.0008 0.4673; 0.3309 0.1703 0.7195; 0.5083 0.4139 0.7213; 0.3396 0.6687 0.2169; 0.3348 0.4930 0.4724; 0.3348 0.6695 0.7186; 0.6731 0.9991 0.9711; 0.8248 0.4058 0.2223; 0.8318 0.7563 0.9558; 0.6681 0.6664 0.2257", "Mg": "0.9978 0.6698 0.2213", "N": "0.0005 0.0043 0.2371; 0.1618 0.2327 0.2373; 0.9962 0.1669 0.4881; 0.1501 0.4093 0.4832; 0.9947 0.0052 0.7304; 0.1499 0.2538 0.7305; 0.9962 0.1719 0.9791; 0.1749 0.4099 0.9785; 0.9933 0.4981 0.2351; 0.1682 0.7665 0.2291; 0.9847 0.6605 0.4839; 0.1537 0.9299 0.4869; 0.9956 0.4999 0.7245; 0.1522 0.7574 0.7275; 0.9940 0.6666 0.9781; 0.1519 0.9304 0.9807; 0.3371 0.0008 0.2288; 0.5012 0.2469 0.2336; 0.3333 0.1798 0.4789; 0.5141 0.4079 0.4828; 0.3361 0.9882 0.7286; 0.5150 0.2402 0.7340; 0.3216 0.1724 0.9850; 0.5026 0.4268 0.9823; 0.3427 0.4916 0.2328; 0.5061 0.7614 0.2414; 0.3445 0.6725 0.4819; 0.5155 0.9129 0.4857; 0.3210 0.4907 0.7305; 0.5181 0.7533 0.7272; 0.3445 0.6610 0.9751; 0.5049 0.9009 0.9834; 0.6671 0.9987 0.2381; 0.8354 0.2328 0.2434; 0.6662 0.1626 0.4769; 0.8301 0.4115 0.4858; 0.6734 0.0002 0.7254; 0.8300 0.2485 0.7242; 0.6812 0.1689 0.9931; 0.8178 0.4073 0.9761; 0.6543 0.4950 0.2411; 0.6727 0.6664 0.4819; 0.8360 0.9202 0.4745; 0.6814 0.5088 0.7271; 0.8338 0.7579 0.7166; 0.6629 0.6604 0.9806; 0.8486 0.9247 0.9950", "O": "0.8350 0.7686 0.2471"}}, "notes_on_the_results": {"doubts": ["In LDA no saddle was found near the free path's top, so it has no value there."]}, "run_times": ["one route's r²SCAN+rVV10 relaxations and elastic bands in our DFT code, with starts and steps from PET-MAD (96 atoms): 442 s on 8 vCPUs (AMD EPYC).", "a search for paths with PET-MAD, and its r²SCAN+rVV10 saddles in our DFT code, 2 runs (96 atoms): 2,379 to 4,188 s each on 16 vCPUs (Intel Xeon).", "r²SCAN+rVV10 single points in our DFT code, with a search for lower electronic states and Bader charges (96 atoms): 492 s on 8 vCPUs (AMD EPYC).", "the phases, bands and saddle relaxed again in r²SCAN, in our DFT code, with steps from PET-MAD (96 atoms): 1,447 s on 8 vCPUs (Intel Xeon).", "r²SCAN single points in our DFT code, with a search for lower electronic states (96 atoms): 218 s on 8 vCPUs (AMD EPYC).", "the phases, bands and saddle relaxed again in PBEsol, in our DFT code, with steps from PET-MAD (96 atoms): 448 s on 8 vCPUs (Intel Xeon).", "PBEsol single points in our DFT code, with a search for lower electronic states (96 atoms): 84 s on 8 vCPUs (AMD EPYC 9755).", "the phases, bands and saddle relaxed again in LDA, in our DFT code, with steps from PET-MAD (96 atoms): 679 s on 8 vCPUs (Intel Xeon).", "LDA single points in our DFT code, with a search for lower electronic states (96 atoms): 122 s on 8 vCPUs (Intel Xeon).", "HSE06 single points in our DFT code, with a search for lower electronic states (96 atoms): 1,079 s on 16 vCPUs (Intel Xeon).", "r²SCAN+rVV10 single points in our DFT code, with a search for lower electronic states and Berry phases (96 atoms): 555 s on 8 vCPUs (Intel Xeon).", "r²SCAN single points in our DFT code, with a search for lower electronic states and Berry phases (96 atoms): 427 s on 8 vCPUs (Intel Xeon).", "PBEsol single points in our DFT code, with a search for lower electronic states and Berry phases (96 atoms): 155 s on 8 vCPUs (Intel Xeon).", "LDA single points in our DFT code, with a search for lower electronic states and Berry phases (96 atoms): 172 s on 8 vCPUs (Intel Xeon)."]}